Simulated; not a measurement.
{"formula": "Fe2CoB2", "space_group": "P4/mbm", "property": "relaxed structure and formation energy", "method": {"name": "r²SCAN", "program": "dft", "known_error": "On magnetic metals in our tests, it missed measured formation enthalpies by 0.08 eV per atom and volumes by 2% on average. Its competing phases and elements may have used one too. Put on one zero, their energies agreed within 0.13 meV per atom in nine of ten, but about one magnetic run in fifty ended in another state."}, "notes": ["A learned potential took the relaxation's first steps, and DFT finished it. No distortion of lower symmetry was looked for, except any that an order of spins or orbitals brings, so the crystal may be unstable against one.", "The hull is built from a list of measured and predicted phases of these elements, in the same method. Most of those were relaxed by a learned potential and then loosely by DFT, which in a few left the potential's cell as it was.", "In our tests the cohesive energies of 22 transition metals missed by 0.4 eV per atom on average, and a compound carries its elements' errors in proportion.", "The states at the Fermi level are averaged over about 0.1 eV.", "Our list of phases has no other structure of this formula, so none was compared.", "r²SCAN puts the magnetic metals Cr, Fe and Co too low in energy beside many of their compounds, so one that has been made can seem unstable, most of all where that element is among its competing phases. In our tests, the formation energies of CoSb, Co₂P, Zr₂Co, HfCo₂, FeGe, FeSi and Cr₃Si lay about 0.1 to 0.2 eV per atom above measured ones, but those of Pt's alloys with Cr or Fe (CrPt₃, FePt, FePt₃ and Fe₃Pt) lay about as far below.", "r²SCAN can give a metal moments that are too large, or that the real one lacks, and can choose the wrong order."], "values": {"formation_energy_eV_per_atom": -0.235, "energy_above_hull_meV_per_atom": 27, "cohesive_energy_eV_per_atom": 5.52, "band_gap_eV": 0.0, "states_at_fermi_level_per_eV_per_atom": 0.51, "unenhanced_sommerfeld_coefficient_mJ_per_K2_per_mol_of_atoms": 1.21, "density_g_per_cm3": 7.36, "volume_Å3_per_atom": 8.67, "magnetic_order": "ferromagnetic", "kind_of_order_is_decided_in_this_method": true, "net_moment_μB_per_formula_unit": 6.23, "dimensions_of_bonding": 3, "is_polar": false, "nearest_neighbours_Å": {"B–B": 1.8, "Fe–B": 2.17, "Co–B": 2.19}, "neighbours": {"Fe": "6 B (2 at 2.17 and 4 at 2.18 Å), 4 Co at 2.49 Å and 7 Fe (1 at 2.69, 4 at 2.85 and 2 at 2.91 Å)", "Co": "4 B at 2.19 Å and 8 Fe at 2.49 Å", "B": "1 B at 1.80 Å, 6 Fe (2 at 2.17 and 4 at 2.18 Å) and 2 Co at 2.19 Å"}, "shortest_distances_of_other_pairs_Å": {"Co–Co": 2.91}, "lowest_mixture_of_other_formulas": [{"formula": "Fe3B2", "space_group": "P4/mbm", "share_of_atoms": 0.6, "formation_energy_eV_per_atom": -0.254, "structure_is_from": "OQMD"}, {"formula": "CoB", "space_group": "Pnma", "share_of_atoms": 0.32, "formation_energy_eV_per_atom": -0.287, "structure_is_from": "the Materials Project"}, {"formula": "FeCo", "space_group": "Pm-3m", "share_of_atoms": 0.08, "formation_energy_eV_per_atom": -0.219, "structure_is_from": "the Materials Project"}], "energy_above_that_mixture_meV_per_atom": 27}, "structure": {"cell": {"a": 5.461, "c": 2.908}, "sites": [["Fe", "4g", 0.1742, 0.6742, 0], ["Co", "2b", 0, 0, 0.5], ["B", "4h", 0.3833, 0.8833, 0.5]], "relaxed_in": "r²SCAN", "before_relaxation": {"source": "a calculated one from the Alexandria database", "space_group": "P4/mbm", "cell": {"a": 5.455, "c": 2.887}, "sites": [["Fe", "4g", 0.1699, 0.6699, 0], ["Co", "2b", 0, 0, 0.5], ["B", "4h", 0.3811, 0.8811, 0.5]]}}, "notes_on_the_results": {"notes": ["The formation energy is relative to ferromagnetic bcc Fe, ferromagnetic fcc Co (lower in r²SCAN than its usual form) and α-rhombohedral B."]}, "run_times": {"relaxation_and_ground_state": ["The learned potential PET-OMat, first guess at the structure, which DFT may not use (10 atoms): 6 s on 4 vCPUs (Intel Xeon).", "r²SCAN single point, 23 runs: from 6 s (10 atoms, 504 k-points, light settings) to 73 s (20 atoms, 250 k-points, spin-polarised, light settings) on 4 vCPUs, summing to 10 min.", "r²SCAN single point (20 atoms, 500 k-points, spin-polarised): 18 s on 16 vCPUs (AMD EPYC).", "r²SCAN relaxation, 3 runs (10 atoms, 448 k-points, spin-polarised, 7 steps): 19 to 45 s each on 4 vCPUs (AMD EPYC 9R45), summing to 86 s.", "r²SCAN relaxation (20 atoms, 224 k-points, spin-polarised, 7 steps): 32 s on 16 vCPUs (AMD EPYC).", "r²SCAN single point, 2 runs (10 atoms, spin-polarised, light settings): 1.8 min (504 k-points) and 7.3 min (448 k-points) on 4 vCPUs (Intel Xeon).", "r²SCAN single point with band energies (10 atoms, 980 k-points, bands at 248 k-points, spin-polarised): 40 s on 4 vCPUs (Intel Xeon 6975P-C).", "Together these used 1.7 vCPU-hours."]}}